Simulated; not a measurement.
{"material": "amorphous Al₇₄Sr₂₆ oxide", "family": "amorphous high-κ oxides", "design": {"base": "Al", "second": "Sr", "second_percent": 26, "third": null, "third_percent": 0, "fourth": null, "fourth_percent": 0, "nitrogen": 0}, "nominal_atomic_percent": {"Al": 31.22, "O": 57.81, "Sr": 10.97}, "method": "One cell of this glass, which learned potentials quenched from the melt and DFT then relaxed. One cell's values scatter about the glass's. Springs kept the hot anions from pairing. So fast a quench leaves more disorder than a real glass has, and the composition may really crystallise or unmix. VASP then calculated the cells in r²SCAN+rVV10 at one k-point, without spin. A cell counts as relaxed if no force is over 0.15 eV/Å. A learned potential proposes how the ions follow a strain or a field, and directions in which it slides are pinned. That can leave one cell's modulus a fifth too high. The moduli are Voigt's averages, an upper bound. Neighbours are counted within 1.32 times the cation's usual distance to its three nearest anions, and their means are over the cations. The mean bond length averages each kind of bond's median. The formation energy is from the elements' crystals and molecules, whose runs had their own cutoff and k-meshes, with no correction. The electrons' responses are plain r²SCAN's. The spectrum is of independent electrons on a finer mesh, with the empty bands raised by HSE06's shift. Tauc's line is fitted where α is 30,000 to 200,000 per cm, and no gap is given where it ends well below the cells' lowest transitions. The index is at 633 nm, from ε∞ in a finite field, with that spectrum's dispersion.", "check_against_measurements": {"summary": "Against measurements on dense films and bulk glasses of oxides and oxynitrides, this method's mean error, and its root-mean-square error in a change, were: density 1% low and 5% (45 cases); Young's modulus 18% low and 21% (29 cases); index 1% high and 3% (34 cases); dielectric constant κ 3% low and 37% (76 cases); Tauc gap 13% low and 23% (31 cases, and 1 with no value). Over amorphous materials of all sorts, they were 1% high and 2% for 50 bond lengths, and 1% high and 13% for 53 coordination numbers. No formation energy or thermal conductivity was compared.", "properties": {"density": {"bar": "met", "least_change_taken_as_resolved": "12%"}, "Young's modulus": {"bar": "missed, with an error in a change of 21% (23% among films), against a bar of 11% and 64% for predicting no change", "least_change_taken_as_resolved": "26%"}, "refractive index": {"bar": "missed, with an error in a change of 4.1% among films, against a bar of 3.5% and 19% for predicting no change", "least_change_taken_as_resolved": "7%"}, "dielectric constant κ": {"bar": "missed, with an error in a change of 37% (45% among films), against a bar of 15% and 90% for predicting no change", "least_change_taken_as_resolved": "57%"}, "Tauc gap": {"bar": "missed, with an error in a change of 23%, against a bar of 9% and 39% for predicting no change", "least_change_taken_as_resolved": "26%"}, "mean bond length": {"bar": "missed, with an error in a change of 2.7% among films, against a bar of 2% and 22% for predicting no change", "least_change_taken_as_resolved": "4%"}, "mean coordination number": {"bar": "missed, with an error in a change of 13% (15% among films), against a bar of 10% and 69% for predicting no change", "least_change_taken_as_resolved": "17%"}}}, "atoms_in_the_cell": {"Al": 32, "O": 59, "Sr": 11}, "density_g_per_cm3": 3.561, "youngs_modulus_gpa": 113.001, "mean_coordination": 5.023, "mean_bond_length_angstrom": 2.088, "formation_energy_ev_per_atom": -3.29, "static_dielectric_constant": 9.713, "refractive_index": 1.689, "tauc_gap_ev": 5.425, "bulk_modulus_gpa": 104.87, "shear_modulus_gpa": 42.79, "electronic_dielectric_constant": 2.805, "hse06_gap_between_levels_at_gamma_ev": 4.877, "failures": [], "structure_from_the_learned_potential": {"cubic_cell_side_angstrom": 10.896, "positions_angstrom": {"Al": [[2.264, 2.266, 0.849], [6.654, 5.391, 5.396], [6.922, 6.699, 8.011], [0.028, 6.35, 6.177], [5.33, 9.759, 8.409], [1.704, 5.521, 8.569], [9.603, 5.374, 9.003], [2.841, 3.364, 6.752], [9.426, 2.402, 9.775], [6.808, 9.145, 5.831], [0.286, 0.522, 2.283], [9.011, 7.315, 0.889], [3.456, 1.227, 8.838], [9.535, 8.228, 9.094], [0.729, 1.31, 7.337], [10.838, 4.681, 0.58], [8.612, 10.474, 0.447], [9.508, 5.859, 3.474], [4.31, 7.339, 9.653], [6.529, 8.717, 0.052], [10.093, 9.494, 6.24], [1.477, 7.42, 10.626], [4.512, 4.643, 3.982], [4.091, 1.101, 2.843], [6.99, 3.622, 8.167], [4.071, 3.918, 9.674], [6.726, 3.167, 3.145], [3.589, 9.321, 1.168], [2.725, 5.172, 1.317], [1.812, 10.423, 4.908], [4.109, 9.454, 4.192], [9.308, 2.898, 2.187]], "O": [[1.287, 6.292, 1.048], [8.494, 6.871, 8.779], [3.148, 5.418, 2.986], [9.948, 4.592, 2.308], [6.107, 3.775, 4.814], [10.749, 8.027, 5.677], [9.195, 8.869, 10.749], [9.47, 5.845, 0.005], [3.687, 8.562, 2.752], [6.666, 7.591, 6.554], [0.256, 7.738, 9.463], [3.455, 3.835, 5.204], [3.86, 2.104, 7.4], [6.909, 5.088, 7.161], [8.501, 3.871, 9.157], [2.778, 8.961, 5.261], [4.775, 8.305, 0.228], [5.692, 6.387, 9.213], [4.142, 0.034, 1.463], [7.248, 7.317, 0.86], [5.962, 10.305, 6.859], [6.783, 9.174, 9.272], [5.693, 4.558, 2.536], [5.75, 3.437, 9.403], [0.996, 10.255, 3.396], [0.391, 4.868, 9.542], [9.916, 5.388, 7.235], [9.786, 9.524, 7.984], [10.054, 3.015, 0.37], [1.26, 0.858, 0.848], [1.544, 3.868, 1.026], [8.327, 2.579, 3.794], [4.788, 0.238, 9.304], [2.071, 8.904, 0.415], [3.052, 4.385, 8.262], [3.319, 2.363, 10.259], [5.13, 6.128, 4.841], [7.578, 2.887, 1.489], [7.367, 2.329, 7.11], [0.49, 10.854, 6.089], [8.501, 0.917, 10.226], [3.126, 2.423, 2.373], [8.043, 5.74, 4.402], [7.004, 10.12, 1.042], [1.897, 0.602, 8.429], [9.66, 7.333, 2.495], [5.748, 1.582, 3.179], [8.442, 9.887, 5.603], [9.635, 10.765, 1.774], [3.493, 0.272, 4.332], [10.725, 2.038, 2.977], [4.156, 8.508, 8.359], [4.024, 5.004, 0.15], [2.669, 6.681, 9.556], [1.586, 6.109, 6.942], [1.206, 2.734, 6.425], [5.859, 9.281, 4.335], [10.88, 5.598, 4.575], [10.212, 1.702, 8.315]], "Sr": [[5.905, 1.393, 0.294], [6.802, 4.907, 0.296], [1.397, 3.677, 3.787], [7.838, 0.113, 3.412], [8.023, 0.246, 7.958], [0.623, 10.339, 9.966], [9.287, 3.414, 5.904], [3.694, 7.096, 6.495], [1.19, 7.734, 3.24], [5.435, 1.67, 5.755], [5.727, 7.126, 2.766]]}}, "structure_relaxed_by_dft": {"cubic_cell_side_angstrom": 10.892, "positions_angstrom": {"Al": [[2.273, 2.267, 0.849], [6.659, 5.4, 5.392], [6.917, 6.694, 8.004], [0.023, 6.35, 6.178], [5.327, 9.747, 8.397], [1.697, 5.507, 8.566], [9.598, 5.378, 9.008], [2.839, 3.365, 6.754], [9.418, 2.405, 9.773], [6.807, 9.137, 5.812], [0.292, 0.52, 2.286], [9.013, 7.315, 0.891], [3.459, 1.231, 8.839], [9.517, 8.231, 9.086], [0.726, 1.31, 7.342], [10.84, 4.68, 0.58], [8.601, 10.472, 0.44], [9.516, 5.858, 3.472], [4.301, 7.323, 9.652], [6.523, 8.712, 0.052], [10.09, 9.496, 6.237], [1.465, 7.413, 10.615], [4.513, 4.64, 3.982], [4.095, 1.103, 2.842], [6.984, 3.622, 8.165], [4.077, 3.929, 9.676], [6.728, 3.168, 3.147], [3.58, 9.319, 1.162], [2.723, 5.171, 1.319], [1.811, 10.416, 4.912], [4.11, 9.451, 4.182], [9.317, 2.896, 2.182]], "O": [[1.282, 6.283, 1.044], [8.482, 6.866, 8.782], [3.149, 5.426, 2.989], [9.954, 4.592, 2.306], [6.105, 3.782, 4.808], [10.753, 8.027, 5.678], [9.186, 8.866, 10.746], [9.464, 5.839, 0.01], [3.671, 8.557, 2.744], [6.68, 7.585, 6.543], [0.235, 7.72, 9.458], [3.455, 3.842, 5.207], [3.856, 2.101, 7.394], [6.892, 5.084, 7.157], [8.493, 3.873, 9.155], [2.782, 8.953, 5.254], [4.768, 8.298, 0.227], [5.692, 6.381, 9.21], [4.141, 0.034, 1.461], [7.247, 7.319, 0.871], [5.956, 10.294, 6.843], [6.781, 9.177, 9.271], [5.693, 4.553, 2.528], [5.752, 3.439, 9.408], [0.992, 10.245, 3.401], [0.387, 4.854, 9.542], [9.903, 5.395, 7.238], [9.779, 9.529, 7.98], [10.048, 3.013, 0.373], [1.276, 0.855, 0.855], [1.548, 3.864, 1.026], [8.332, 2.583, 3.797], [4.79, 0.234, 9.296], [2.065, 8.898, 0.405], [3.053, 4.38, 8.268], [3.334, 2.369, 10.262], [5.134, 6.129, 4.834], [7.582, 2.879, 1.492], [7.361, 2.331, 7.102], [0.492, 10.852, 6.093], [8.482, 0.924, 10.216], [3.136, 2.433, 2.375], [8.05, 5.727, 4.394], [6.997, 10.115, 1.039], [1.888, 0.617, 8.449], [9.67, 7.331, 2.495], [5.751, 1.582, 3.182], [8.44, 9.888, 5.6], [9.636, 10.781, 1.754], [3.485, 0.272, 4.325], [10.728, 2.037, 2.981], [4.162, 8.491, 8.352], [4.026, 5.02, 0.155], [2.656, 6.678, 9.544], [1.58, 6.087, 6.936], [1.208, 2.731, 6.425], [5.861, 9.268, 4.315], [10.884, 5.597, 4.576], [10.199, 1.708, 8.311]], "Sr": [[5.908, 1.393, 0.291], [6.814, 4.905, 0.302], [1.399, 3.675, 3.796], [7.839, 0.123, 3.405], [8.007, 0.25, 7.951], [0.607, 10.338, 9.976], [9.296, 3.41, 5.911], [3.682, 7.082, 6.492], [1.21, 7.715, 3.258], [5.436, 1.67, 5.754], [5.674, 7.104, 2.736]]}}, "run_times": ["melt and quench on the learned potential PET-MAD-S 1.6 (with VASP's single points, to correct its pressure), 6 runs (97 to 102 atoms): 4,958 to 7,842 s each on 4 vCPUs (AMD EPYC, Intel Xeon).", "r²SCAN+rVV10 relaxation in VASP, 6 runs (97 to 102 atoms): 307 to 474 s each on 16 vCPUs (AMD EPYC).", "r²SCAN response to a field in VASP, 4 runs (97 to 102 atoms): 677 to 1,333 s each on 16 vCPUs (AMD EPYC, Intel Xeon).", "r²SCAN+rVV10 force constants in VASP, 4 runs (97 to 102 atoms): 432 to 881 s each on 16 vCPUs (AMD EPYC, Intel Xeon).", "r²SCAN+rVV10 elastic constants in VASP, 6 runs (97 to 102 atoms): 624 to 979 s each on 16 vCPUs (AMD EPYC, Intel Xeon).", "HSE06 levels in VASP, 4 runs (97 to 102 atoms): 143 to 194 s each on 16 vCPUs (AMD EPYC).", "r²SCAN optical spectrum in VASP, 4 runs (97 to 102 atoms): 350 to 749 s each on 16 vCPUs (AMD EPYC, Intel Xeon)."]}